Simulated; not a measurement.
{"formula": "TiTa8", "space_group": "I4/mmm", "property": "electric field gradients and quadrupole couplings", "method": {"name": "r²SCAN", "program": "dft", "known_error": "In our tests on 74 crystals, none a known magnet or with a U, 83 quadrupole couplings lay typically 10% from the measured ones, but small ones can be far off, and in four salts with nearly degenerate d orbitals Fe's Mössbauer splittings were mostly 1.6 to 3 times too large."}, "notes": ["The gradients are for atoms at rest. Vzz is the tensor's principal value of largest size. A coupling is the size of eQVzz/h, for the isotope's tabulated quadrupole moment Q (Stone, IAEA, INDC(NDS)-0833, 2021). A site's number counts its element's sites in the structure's order.", "Spin–orbit coupling is left out, which can move the gradients at and beside Ta. In our tests it moved some heavy elements' by next to nothing, and Bi's in Bi₂Se₃ by over half.", "The remaining notes are on the crystal's structure and ground state.", "r²SCAN can give a metal moments that are too large, or that the real one lacks, and can choose the wrong order."], "caution": "Some of these results are doubtful; see the notes after them.", "values": {"sites": {"Ti": {"Vzz_1e21_V_per_m2": 0.35, "asymmetry": 0.01, "Vzz_axis": "along c", "isotope": "49Ti", "quadrupole_coupling_size_MHz": 2.11, "highest_NQR_line_MHz": 0.452}, "Ta1": {"Vzz_1e21_V_per_m2": -4.97, "asymmetry": 0.65, "isotope": "181Ta", "quadrupole_coupling_size_MHz": 381, "highest_NQR_line_MHz": 78.0}, "Ta2": {"Vzz_1e21_V_per_m2": null}}}, "structure": {"cell": {"a": 9.873, "c": 3.312}, "sites": [["Ti", "2a", 0, 0, 0], ["Ta", "8h", 0.3328, 0.3328, 0], ["Ta", "8i", 0.3325, 0, 0]], "relaxed_in": "r²SCAN", "starting_structure": "a calculated one from the Alexandria database"}, "ground_state": {"method": "r²SCAN", "program": "dft", "energy_above_hull_meV_per_atom": 38, "magnetic_order": "antiferromagnetic", "kind_of_order_is_decided_in_this_method": false}, "notes_on_the_results": {"notes": ["In 10²¹ V/m², Vzz comes out as +1.09 (asymmetry 0.33) at Ta2. That isn't given as a value, since it changes much with the k-points.", "At Ti, a coarser mesh of k-points changes the gradient by 11%.", "At Ta1, a coarser mesh of k-points may change the gradient by up to a quarter, or by 0.04 × 10²¹ V/m² where it is small.", "The gradients are those of the magnetic state, whose order, uneven filling of the orbitals or slight distortion can give a site a gradient or an asymmetry that the structure's symmetry forbids. Where it makes a site's atoms differ, the largest is given. Vzz runs from +0.98 to +1.09 at Ta2. An NQR line leaves out the hyperfine field of that order, which would split it.", "The remaining notes are on the crystal's structure and ground state.", "The magnetic order is undecided, since the lowest states are too close to rank with confidence."]}, "run_times": {"this_property": ["r²SCAN single point with electric field gradients, 2 runs (18 atoms, spin-polarised): 68 s (288 k-points) and 1.8 min (600 k-points) on 16 vCPUs (AMD EPYC)."]}}